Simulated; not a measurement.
{"formula": "LiRhO2", "space_group": "Fd-3m", "property": "Seebeck coefficient against doping and temperature", "of": {"carriers": "holes"}, "method": {"name": "Boltzmann equation at a constant relaxation time, on r²SCAN's bands with spin–orbit coupling", "program": "The DFT code and BoltzTraP2 26.3.1", "known_error": "In our only tests with gaps over 1 eV in r²SCAN, on three oxides and TiCoSb, whose gaps reach 2.2 eV, it fell short of all 14 measured coefficients, typically by a third."}, "notes": ["BoltzTraP2 interpolated the bands from 52 k-points that symmetry leaves distinct, and misses further points near the edges by about 1 meV.", "Each mass is that of one parabolic band with as many holes and the same conductivity or Seebeck coefficient.", "While one sign of carrier conducts, the coefficient depends on how the relaxation time changes with energy, and not on its length. The second set of values has scattering in proportion to the density of states, which in doped crystals missed measurements by more, nearly always falling short, and sometimes had the wrong sign.", "Doping only moves the Fermi level in the static crystal's bands, which is crude at 10²¹ per cm³. Phonon drag and polarons are left out, and whether the crystal can be so doped or so heated isn't calculated.", "The remaining notes are on the crystal's structure and ground state.", "A real form can lie above another if it is made at high pressure or temperature. DFT can also misrank two forms, as r²SCAN puts rutile above anatase, and hcp Co above bcc.", "In our tests on compounds of Rh, Ir, Pd, Pt or Au with oxygen or a halogen, the gap in r²SCAN was typically 30 to 50% narrower than HSE06's, which may itself be too wide."], "caution": "Some of these results are doubtful; see the notes after them.", "values": {"net_doping_per_cm3": [1e+18, 1e+19, 1e+20, 1e+21], "seebeck_coefficient_microvolt_per_K": {"300 K": [850, 651, 453, 258], "600 K": [919, 721, 522, 325], "900 K": [929, 750, 552, 354]}, "seebeck_coefficient_with_scattering_by_density_of_states_microvolt_per_K": {"300 K": [798, 600, 402, 212], "600 K": [926, 728, 530, 336], "900 K": [853, 778, 581, 384]}, "conductivity_over_relaxation_time_1e18_per_ohm_m_s": {"300 K": [0.0021, 0.021, 0.21, 2.0], "600 K": [0.0013, 0.013, 0.13, 1.3], "900 K": [0.0011, 0.011, 0.11, 1.1]}, "fermi_level_below_the_valence_band_top_eV": {"300 K": [-0.2, -0.14, -0.09, -0.02], "600 K": [-0.46, -0.34, -0.22, -0.1], "900 K": [-0.73, -0.55, -0.37, -0.19]}, "conductivity_mass_in_electron_masses": {"300 K": [13, 13, 14, 14], "600 K": [21, 21, 21, 22], "900 K": [26, 26, 26, 26]}, "seebeck_mass_in_electron_masses": {"300 K": [16, 16, 16, 16], "600 K": [13, 14, 13, 13], "900 K": [11, 11, 11, 11]}, "highest_power_factor_over_relaxation_time_1e10_W_per_m_K2_s": {"300 K": 13, "600 K": 14, "900 K": 13}, "doping_at_that_power_factor_per_cm3": {"300 K": 1e+21, "600 K": 1e+21, "900 K": 1e+21}, "seebeck_coefficient_at_that_power_factor_microvolt_per_K": {"300 K": 258, "600 K": 325, "900 K": 354}, "gap_of_these_bands_eV": 1.86}, "structure": {"origin_choice": 2, "cell": {"a": 8.479}, "sites": [["Li", "16c", 0, 0, 0], ["Rh", "16d", 0.5, 0.5, 0.5], ["O", "32e", 0.2571, 0.2571, 0.2571]], "relaxed_in": "r²SCAN", "starting_structure": "a calculated one from the Materials Project"}, "ground_state": {"method": "r²SCAN", "program": "dft", "energy_above_hull_meV_per_atom": 8, "magnetic_order": "none"}, "notes_on_the_results": {"notes": ["The undoped crystal's own electrons and holes change the coefficient by 10 μV/K or more up to 10¹⁸ per cm³ at 900 K, and the second set's often at heavier doping and lower temperature too. Those values hang on the gap, and on giving electrons and holes the same relaxation time. r²SCAN usually makes a gap too narrow. HSE06 gives these bands a gap of 3.38 eV.", "The holes are so heavy that they may hop rather than move in bands, which the calculation assumes.", "The bands have a gap of 1.86 eV, against a gap of 1.85 eV without spin–orbit coupling.", "Within 0.3 eV of their top, the valence bands have maxima at X (3 valleys, shared by 2 bands), at Γ (one valley, 0.05 eV lower), at Γ (one valley, 0.17 eV lower) and at W (6 valleys, 0.17 eV lower). Valleys with a barrier of under 15 meV between them count as one.", "The highest power factor is sought among the dopings of 10¹⁷ to 10²¹ per cm³ that give the coefficient the carriers' own sign, and leave the Fermi level within 0.5 eV of the gap. At 300, 600 and 900 K it is still rising at one of those limits.", "The remaining notes are on the crystal's structure and ground state.", "The crystal lies 8 meV per atom above another structure of this formula, a measured one (COD 1008161) in space group R-3m."]}, "run_times": {"this_property": ["r²SCAN+SOC single point with band energies, 2 runs (16 atoms, 4×4×4 k-mesh): 10 s (bands at 44 k-points) and 16 s (bands at 20 k-points) on 16 vCPUs (Intel Xeon).", "r²SCAN+SOC single point with band energies (16 atoms, 4×4×4 k-mesh, bands at 8 k-points): 14 s on 4 vCPUs (Intel Xeon).", "BoltzTraP2, band interpolation and Boltzmann transport (16 atoms, 18 bands, 52 irreducible k-points): 9 s on 4 vCPUs (Intel Xeon).", "BoltzTraP2, band interpolation and search for valleys (16 atoms, 18 bands, 52 irreducible k-points): 3 s on 4 vCPUs (Intel Xeon).", "Together these used 8.7 vCPU-minutes."]}}